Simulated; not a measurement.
{"formula": "Cr(SH)S", "space_group": "Pnma", "property": "band gap", "method": {"name": "HSE06, without phonons or spin–orbit coupling", "program": "dft", "known_error": "In our tests on 44 magnetic insulators of 3d metals, HSE06 missed the measured gap, mostly an edge of absorption, by 0.7 eV on average, and was usually too wide."}, "notes": ["HSE06 can open a false gap in a magnetic chalcogenide, pnictide or intermetallic compound of V, Cr, Fe, Co or Ni that is really a metal, or make a real gap far too wide: in one of our tests three times the measured one.", "The remaining notes are on the crystal's structure and ground state.", "r²SCAN can choose the wrong magnetic order, or give one to a crystal that really has none."], "caution": "The crystal's structure or ground state is in some doubt; see the notes after the results.", "structure": {"cell": {"a": 11.987, "b": 3.542, "c": 5.71}, "sites": [["Cr", "4c", 0.1237, 0.25, 0.0021], ["H", "4c", 0.3736, 0.25, 0.9296], ["S", "4c", 0.2956, 0.25, 0.7547], ["S", "4c", 0.4559, 0.25, 0.282]], "relaxed_in": "r²SCAN", "starting_structure": "a guess, made by putting other elements into another crystal's structure, and relaxing or resizing it with learned potentials"}, "values": {"band_gap_eV": 1.83, "gap_type": "direct", "valence_top_at": "Γ", "conduction_bottom_at": "Γ", "least_direct_gap_eV": 1.83}, "ground_state": {"method": "r²SCAN", "program": "dft", "energy_above_hull_meV_per_atom": 0, "band_gap_eV": 1.16, "magnetic_order": "ferromagnetic"}, "notes_on_the_results": {"notes": ["Both edges belong to the majority spin.", "The remaining notes are on the crystal's structure and ground state.", "The gap depends on the magnetic order: on the k-points of the final runs in r²SCAN, an order with opposed spins at +1.1 meV per Cr has a gap about 0.5 eV wider than the given order's."]}, "run_times": {"this_property": ["HSE06 single point with band energies (16 atoms, 30 k-points, bands at 8 k-points, spin-polarised): 48 s on 16 vCPUs (Intel Xeon)."]}}